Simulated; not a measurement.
{"formula": "Ta2RuPtSn2", "space_group": "I-42d", "property": "point defect", "of": {"defect": "Ga on Sn's site"}, "method": {"name": "HSE06 supercell at one k-point, with the atoms held where r²SCAN left them after a search in PBEsol, and corrected for its size", "program": "VASP 6.6.1, with our DFT code for the band gap and the permittivities, and pydefect 0.10.1 for the correction"}, "notes": ["Charges from +1 to −1 were calculated, in a supercell of 60 atoms whose images lie 11.6 Å apart. There, at one mean-value k-point, away from Γ, VASP relaxed eight defect structures with PBEsol, and then, with r²SCAN, the best at each charge that the defect held. A relaxation stops, often at its first step in the second functional, once it is predicted to gain under 4 meV more in the first or 8 meV in the second, and that gain is counted. One that runs out of steps may have up to 50 meV left. The size correction (after Kumagai and Oba) uses a static permittivity of 27 to 28 by axis.", "Only the nearest neighbours are listed, so longer bonds may be left out.", "The remaining notes are on the crystal's structure and ground state.", "In an intermetallic compound, boride, carbide or silicide of a transition metal, the gap in r²SCAN can be too wide as well as too narrow."], "caution": "Some of these results are doubtful; see the notes after them.", "values": {"host_band_gap_eV": 1.44, "stable_charges": [0, -1], "transition_levels": [{"charges": "0/-1", "above_valence_band_eV": null, "below_conduction_band_eV": null}]}, "structure": {"cell": {"a": 6.205, "c": 12.374}, "sites": [["Ta", "8d", 0.2424, 0.25, 0.125], ["Ru", "4a", 0, 0, 0], ["Pt", "4b", 0, 0, 0.5], ["Sn", "8d", 0.7547, 0.25, 0.125]], "relaxed_in": "r²SCAN", "starting_structure": "a calculated one from the Open Quantum Materials Database"}, "ground_state": {"method": "r²SCAN", "program": "our DFT code", "energy_above_hull_meV_per_atom": 0, "magnetic_order": "none"}, "notes_on_the_results": {"notes": ["VASP then ran HSE06 on two of the defect's structures and on the perfect cell, with the atoms held. Those are the states that were stable in r²SCAN or might become so, and the hybrid hasn't tested any other charge. The valence-band top is the perfect cell's highest level, moved by r²SCAN's step from its k-point to the true top, and the gap of 1.4 eV is HSE06's by our DFT code. These values leave out spin–orbit coupling, which narrows the ground state's gap by 0.05 eV.", "A carrier is widely spread in the hybrid. In so small a cell its exchange with itself and the size correction then make its level too deep, so that isn't settled. In our tests such acceptors came out 0.15 to 0.35 eV deeper than measured.", "As the Fermi level rises through the gap, the defect's charge goes from 0 to −1. (0/−1) isn't settled, and came out 0.04 eV above the valence-band top and 1.40 eV below the conduction-band bottom. No positive state was found to be stable in the gap.", "Counting from the valence-band top, the study from r²SCAN's energies, in the same gap, has (0/−1) shallow, about 0.019 eV from the valence-band top by a hydrogen-like model.", "At a charge of −1, it has 2 Ru at 2.62 Å, 2 Pt at 2.66 Å and 6 Ta at 2.95 to 3.15 Å, where Sn had 2 Ru at 2.67 Å, 2 Pt at 2.70 Å and 6 Ta at 3.03 to 3.18 Å. At a charge of 0, with one unpaired electron, it has 2 Ru at 2.61 Å, 2 Pt at 2.66 Å and 6 Ta at 2.95 to 3.16 Å, where Sn had 2 Ru at 2.67 Å, 2 Pt at 2.70 Å and 6 Ta at 3.03 to 3.18 Å.", "At a charge of 0 a carrier has a wide orbital, which in so small a cell gains up to 0.11 eV too much by exchange with itself, so it may be bound that much less."], "on_the_method": {"known_error": "Only two deep acceptors' levels were checked, which were 0.06 and 0.13 eV deeper than measured."}}, "run_times": {"this_property": ["Our DFT code, r²SCAN single point (12 atoms, 36 k-points): 12 s on 4 vCPUs (Intel Xeon).", "Our DFT code, HSE06 single point with band energies (12 atoms, 75 k-points, bands at 4 k-points): 81 s on 16 vCPUs (AMD EPYC).", "Our DFT code, r²SCAN single point with band energies (12 atoms, 75 k-points, bands at 4 k-points): 10 s on 4 vCPUs (Intel Xeon).", "Our DFT code, r²SCAN DFPT Γ-point phonons, permittivity and Born charges with their ground state (12 atoms, 5×5×5 k-mesh, further k-points of its own for the field's response): 80 s on 16 vCPUs (AMD EPYC).", "pydefect, finite-size charge corrections, 8 runs: 1 to 2 s each on 4 vCPUs (AMD EPYC), summing to 13 s.", "Its runs, timed or not, include those on the perfect crystal, and the semilocal search for the defect's structures."]}}